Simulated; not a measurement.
{"formula": "Cd2(PO4)F", "space_group": "C2/c", "property": "spin–orbit splittings at the band edges", "method": {"name": "r²SCAN with spin–orbit coupling", "program": "dft", "known_error": "In our tests on 11 semiconductors with no atom heavier than tellurium, r²SCAN's split-off energies were typically 5% under the measured ones (in Carrier and Wei, arXiv:cond-mat/0403409), while its gaps are usually too narrow, and its spin splittings have had only one test against measurement (Sakano et al., arXiv:1205.3005)."}, "notes": ["The bands, and so the gap, were made self-consistent with spin–orbit coupling, with no atom moved.", "The crystal has an inversion, which with time reversal keeps every level twofold, so no band's spins are split.", "Coordinates of k are in the reciprocal axes of the conventional cell.", "The remaining notes are on the crystal's structure and ground state.", "The gap in r²SCAN is typically 20 to 30% too narrow, by our tests."], "structure": {"cell": {"a": 13.945, "b": 6.715, "c": 10.575, "beta": 121.41}, "sites": [["Cd", "8f", 0.0516, 0.2402, 0.4847], ["Cd", "8f", 0.1578, 0.4005, 0.8462], ["P", "8f", 0.1761, 0.0881, 0.3056], ["O", "8f", 0.0889, 0.0293, 0.1447], ["O", "8f", 0.1317, 0.2723, 0.3472], ["O", "8f", 0.1913, 0.0811, 0.9133], ["O", "8f", 0.2113, 0.362, 0.6814], ["F", "8f", 0.0137, 0.4173, 0.8911]], "relaxed_in": "r²SCAN", "starting_structure": "a calculated one from the Materials Project"}, "values": {"r²SCAN_gap_without_the_coupling_eV": 3.14, "r²SCAN_gap_with_the_coupling_eV": 3.13, "valence_top_at": "zone-boundary point k = (0.5, 0.5, 0)", "conduction_bottom_at": "Γ", "valence_spin_splitting_meV": 0, "valence_spin_splitting_coefficient_α_eV_Å": 0, "conduction_spin_splitting_meV": 0, "conduction_spin_splitting_coefficient_α_eV_Å": 0}, "ground_state": {"method": "r²SCAN", "program": "dft", "energy_above_hull_meV_per_atom": 0, "magnetic_order": "none"}, "notes_on_the_results": {"notes": ["Without the coupling, neither edge is a threefold level that lies clear of the other bands, so no split-off energy is given."]}, "run_times": {"this_property": ["r²SCAN+SOC single point with band energies (32 atoms, 30 k-points, with a search for the band edges over many further k-points): 36 s on 16 vCPUs (AMD EPYC)."]}}